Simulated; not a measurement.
{"formula": "Ba2Pt4InBi3", "space_group": "P-4m2", "property": "relaxed structure and formation energy", "method": {"name": "r²SCAN+rVV10", "program": "dft"}, "notes": ["A learned potential took the relaxation's first steps, and DFT finished it. No distortion of lower symmetry was looked for, except any that an order of spins or orbitals brings, so the crystal may be unstable against one.", "The values with spin–orbit coupling rest on a further run, with no atom moved. All the others leave it out. In our tests on four compounds of Pb, formation energies lay 0.12 eV per atom below measured enthalpies on average without the coupling, and 0.03 below with it.", "The hull is built from a list of measured and predicted phases of these elements, in the same method. Most of those were relaxed by a learned potential and then loosely by DFT, which in a few left the potential's cell as it was.", "In our tests the cohesive energies of 22 transition metals missed by 0.4 eV per atom on average, and a compound carries its elements' errors in proportion.", "Without spin–orbit coupling, which lowers free atoms of Tl, Pb, Bi and Po, the cohesive energy is too high.", "The states at the Fermi level are averaged over about 0.1 eV.", "A label such as Pt1 counts that element's sites, in the structure's order.", "The formation energy is relative to bcc Ba, fcc Pt, fcc In and rhombohedral Bi.", "Our list of phases has no other structure of this formula, so none was compared."], "structure": {"cell": {"a": 4.859, "c": 10.805}, "sites": [["Ba", "2g", 0, 0.5, 0.2426], ["Pt", "1a", 0, 0, 0], ["Pt", "1b", 0.5, 0.5, 0], ["Pt", "2g", 0, 0.5, 0.621], ["In", "1c", 0.5, 0.5, 0.5], ["Bi", "1d", 0, 0, 0.5], ["Bi", "2g", 0, 0.5, 0.8763]], "relaxed_in": "r²SCAN+rVV10", "before_relaxation": {"source": "a calculated one from the Alexandria database", "space_group": "P-4m2", "cell": {"a": 4.925, "c": 10.995}, "sites": [["Ba", "2g", 0, 0.5, 0.2414], ["Pt", "1a", 0, 0, 0], ["Pt", "1b", 0.5, 0.5, 0], ["Pt", "2g", 0, 0.5, 0.6214], ["In", "1c", 0.5, 0.5, 0.5], ["Bi", "1d", 0, 0, 0.5], ["Bi", "2g", 0, 0.5, 0.8766]]}}, "values": {"formation_energy_eV_per_atom": -0.698, "energy_above_hull_meV_per_atom": 31, "cohesive_energy_eV_per_atom": 4.62, "band_gap_eV": 0.0, "states_at_fermi_level_per_eV_per_atom": 0.57, "unenhanced_sommerfeld_coefficient_mJ_per_K2_per_mol_of_atoms": 1.33, "density_g_per_cm3": 11.7, "volume_Å3_per_atom": 25.51, "magnetic_order": "none", "formation_energy_with_spin_orbit_eV_per_atom": -0.619, "band_gap_with_spin_orbit_eV": 0.0, "states_at_fermi_level_with_spin_orbit_per_eV_per_atom": 0.58, "dimensions_of_bonding": 3, "is_polar": false, "nearest_neighbours_Å": {"Pt–Bi": 2.76, "Pt–In": 2.76, "Ba–Pt": 3.57}, "neighbours": {"Ba": "8 Pt (4 at 3.57 and 4 at 3.74 Å), 6 Bi (4 at 3.67 and 2 at 3.69 Å) and 2 In at 3.69 Å [1 more Bi at 3.96 Å]", "Pt1 and Pt2": "4 Bi at 2.77 Å, 4 Pt at 3.44 Å and 4 Ba at 3.57 Å", "Pt3": "3 Bi at 2.76 Å, 2 In at 2.76 Å and 4 Ba at 3.74 Å", "In": "4 Pt at 2.76 Å, 4 Bi at 3.44 Å and 4 Ba at 3.69 Å", "Bi1": "4 Pt at 2.76 Å, 4 In at 3.44 Å and 4 Ba at 3.69 Å", "Bi2": "5 Pt (1 at 2.76 and 4 at 2.77 Å) and 4 Ba at 3.67 Å [1 more Ba at 3.96 Å]"}, "lowest_mixture_of_other_formulas": [{"formula": "BaPt2Bi2", "space_group": "P2_1/m", "share_of_atoms": 0.6, "formation_energy_eV_per_atom": -0.691, "structure_is_by_analogy": true}, {"formula": "Pt3In2", "space_group": "P6_3/mmc", "share_of_atoms": 0.25, "formation_energy_eV_per_atom": -0.566, "structure_is_from": "the Materials Project"}, {"formula": "Ba5Bi4", "space_group": "Cmce", "share_of_atoms": 0.135, "formation_energy_eV_per_atom": -1.187, "structure_is_by_analogy": true}, {"formula": "BaPt2", "space_group": "Fd-3m", "share_of_atoms": 0.015, "formation_energy_eV_per_atom": -0.863, "structure_is_from": "the Materials Project"}], "energy_above_that_mixture_meV_per_atom": 31}, "notes_on_the_results": {"notes": ["No lower state came from starting with parallel or opposed spins."], "on_the_method": {"known_error": "On compounds with a large volume per atom in our tests, it missed measured formation enthalpies by 0.06 eV per atom and volumes by 1.7% on average. Its competing phases and elements may have used any of our builds. Put on one zero, their energies agreed within 0.13 meV per atom in nine of ten, but about one magnetic run in fifty ended in another state."}}, "run_times": {"relaxation_and_ground_state": ["The learned potential PET-MAD, first guess at the structure, which DFT may not use (10 atoms): 13 s on 4 vCPUs (AMD EPYC).", "r²SCAN+rVV10 single point, 8 runs (10 atoms): from 13 s (128 k-points, light settings) to 27 s (384 k-points) on 4 vCPUs (AMD EPYC), summing to 2.6 min.", "r²SCAN+rVV10 single point, 2 runs (20 atoms, spin-polarised, light settings): 11 s (64 k-points) and 25 s (75 k-points) on 16 vCPUs (AMD EPYC).", "r²SCAN+rVV10 relaxation (10 atoms, 144 k-points, 5 steps): 13 s on 16 vCPUs (AMD EPYC).", "r²SCAN+rVV10 single point with band energies (10 atoms, 192 k-points, bands at 101 k-points): 17 s on 16 vCPUs (AMD EPYC).", "r²SCAN+rVV10 single point with density of states (10 atoms, 72 k-points, 576-point k-mesh for the density of states): 16 s on 16 vCPUs (AMD EPYC).", "r²SCAN+rVV10+SOC single point with density of states (10 atoms, 72 k-points, 576-point k-mesh for the density of states): 28 s on 16 vCPUs (AMD EPYC).", "Together these used 41 vCPU-minutes."]}}